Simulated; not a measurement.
{"formula": "CdZnTeSe", "space_group": "Cc", "property": "lattice thermal conductivity", "of": {"temperature_K": 600}, "method": {"name": "the phonons' Boltzmann equation with three-phonon, four-phonon and isotope scattering, and wave-like tunnelling between branches, on forces from r²SCAN+rVV10", "program": "The DFT code, phono3py 4.13 and FourPhonon 1.3, with our own scripts for the force constants", "known_error": "In our tests near 300 K, some in PBEsol, crystals that were too anharmonic for this method or had imaginary modes came out at 0.3 to 4 times the measured value."}, "notes": ["Cd and Zn are ordered here on sites with like surroundings, over which a real sample may mix them at random. The conductivity is the ordered model's. Scattering by disorder is left out, so the disordered alloy's may be several times lower, above all where it mixes unlike masses.", "Wavevectors q are in the reciprocal axes of the conventional cell. After ≡ comes the shortest equivalent one.", "The values leave out spin–orbit coupling.", "The remaining notes are on the crystal's structure and ground state.", "The gap in r²SCAN+rVV10 is typically 20 to 30% too narrow, by our tests.", "With spin–orbit coupling a gap in r²SCAN+rVV10 is usually too narrow, so it needn't be nearer the real one than the gap without."], "caution": "Some of these results are doubtful; see the notes after them.", "values": {"conductivity_W_per_m_K": null}, "structure": {"cell": {"a": 8.637, "b": 8.634, "c": 7.363, "beta": 125.16}, "sites": [["Cd", "4a", 0, 0.1352, 0], ["Zn", "4a", 0.023, 0.3875, 0.4997], ["Te", "4a", 0.1517, 0.1377, 0.7501], ["Se", "4a", 0.1255, 0.3885, 0.2497]], "relaxed_in": "r²SCAN+rVV10", "starting_structure": "a calculated one from the Open Quantum Materials Database"}, "ground_state": {"method": "r²SCAN+rVV10", "program": "dft", "energy_above_hull_meV_per_atom": 35, "magnetic_order": "none"}, "notes_on_the_results": {"notes": ["The conductivity isn't settled, since in displacements as large as thermal motion's at 600 K the cubic forces are 31.1% of the harmonic ones, and we trust force constants of the lattice at rest only up to 30%. Its phonons' widths are on average 4.4% of their frequencies. The fitted force constants give no imaginary phonon.", "The solution itself came to 2.15 W/(m K), as a mean over directions. That and the figures below may be far off, and count as no values. In our tests, crystals that were too anharmonic mostly came out at 0.4 to 0.9 times their measured conductivities, but CuI at 4 times. The force constants were fitted to the forces in 178 randomly displaced supercells, with Born charges found by perturbation theory with r²SCAN.", "By direction, the solution came to 2.11 W/(m K) along a, 2.05 along b and 2.20 along c, and its principal values are 2.05, 2.11 and 2.30. The lowest lies along b.", "The heat capacity is 1.46 MJ/(m³ K). In displacements as large as classical thermal motion's, the cubic forces are 31% of the harmonic ones. The strongest bonds set that figure, which says little of a loosely held atom. Over all the modes, most of which carry little heat, the phonons' widths are on average 4.4% of their frequencies, and would be 2.7% without four-phonon scattering. Four-phonon collisions make 26% of the scattering of those that carry the heat.", "Half of the heat is carried by phonons below 25 cm⁻¹, and nine tenths below 82, in a spectrum that reaches 227. Half is carried by free paths of over 54 nm, in modes that hold 0.57% of the heat capacity. Half is carried by phonons that are faster than 1.9 km/s, and half by those that live longer than 27 ps. These medians follow whichever modes still carry the heat, so more scattering can raise them.", "By frequency, in steps of 20 cm⁻¹ from zero, the shares of the heat are 31, 43, 10, 6, 5 and 3%, with 3% above 120. By branch, counted from the lowest at each wavevector, the first 6 carry 30, 26, 21, 2, 2 and 2%, and the other 18 together 17%.", "These are the 8 modes with the largest shares of the heat on this mesh of 1,458 wavevectors, each with its number of equivalent wavevectors, its frequency, speed and lifetime, and their joint share: branch 3 at q = (0, 1/9, 0), ×2, 16 cm⁻¹, 3.7 km/s, 99 ps, 2.7%; branch 3 at q = (1/9, 1/9, −1/9), ×4, 25 cm⁻¹, 3.6 km/s, 52 ps, 2.7%; branch 3 at q = (1/9, 1/9, 0), ×4, 25 cm⁻¹, 3.7 km/s, 50 ps, 2.6%; branch 1 at q = (1/9, 1/9, 0), ×4, 12 cm⁻¹, 2.1 km/s, 120 ps, 2.2%; branch 3 at q = (1/9, 0, 0), ×2, 21 cm⁻¹, 4.0 km/s, 54 ps, 2.1%; branch 3 at q = (0, 0, 1/9), ×2, 21 cm⁻¹, 3.4 km/s, 67 ps, 1.9%; branch 1 at q = (1/9, 1/9, −1/9), ×4, 11 cm⁻¹, 2.1 km/s, 100 ps, 1.9%; branch 3 at q = (1/9, 0, −1/9), ×2, 22 cm⁻¹, 3.9 km/s, 45 ps, 1.7%. The modes nearest Γ also stand for the longer waves that the mesh misses, so their shares, and those of the lowest frequencies, depend on the mesh. The four-phonon rates are sampled at random, so the lifetime and share of a mode that is scattered mostly that way can be far off.", "It would be 41% higher without four-phonon scattering, the same with one isotope of each element, and 1% lower by relaxation times, which treat every collision as resisting the flow. Tunnelling between modes gives 6% of it, or 0.13 W/(m K), which is left out of the shares of the heat above. Our own correction for the longest sound waves, which phono3py's mesh samples poorly, gives 13% of the conductivity. In grains of 100 nm, whose walls scatter every phonon, it is 1.35 W/(m K), or 63% as much. That includes 0.13 W/(m K) of tunnelling, which was calculated again with the walls' scattering added to the modes' widths. Of the heat in those grains, tunnelling aside, half is carried below 34 cm⁻¹ and nine tenths below 97, and the lowest three branches carry 64%. With tunnelling, the conductivity within such a grain is 1.36 W/(m K) along a, 1.32 along b and 1.35 along c. Tunnelling isn't calculated again for the mean values without four-phonon scattering and with one isotope of each element, but is held at 0.13 W/(m K).", "By the fitted force constants, the lowest optical mode at Γ is 44 cm⁻¹, moving the atoms mostly along b, with 51% of its kinetic energy on Cd, 26% on Te, 12% on Se and 10% on Zn; and the lowest mode of the waves that double the cell, at the zone-boundary point q = (1, 0, 0) ≡ (0, 1, 0), is 34 cm⁻¹, with 48% of its kinetic energy on Cd and 40% on Te. Under 40 cm⁻¹ the fit can be off by tens of cm⁻¹, and can hide a weak instability. A mode can be low because its atoms are heavy, so these shares needn't show which atom is held most loosely.", "At 600 K its phonons are strongly damped. Heat then also shifts their frequencies, which is left out, and can change the value by a third or more.", "A separate calculation of its harmonic spectrum, by frozen waves, found no imaginary mode at its own wavevectors."]}, "run_times": {"this_property": ["Drawing of randomly displaced supercells: 2 s on 4 vCPUs (AMD EPYC).", "r²SCAN+rVV10 single point, 162 runs: from 9 s (24 atoms, 12 k-points) to 30 s (40 atoms, 16 k-points) on 16 vCPUs, summing to 42 min.", "r²SCAN+rVV10 single point, 20 runs (24 atoms, 9 k-points): 20 to 32 s each on 4 vCPUs (AMD EPYC), summing to 9.0 min.", "r²SCAN DFPT permittivity and Born charges with their ground state (8 atoms, 5×5×5 k-mesh, 384-point k-mesh for the density and further k-points of its own for the field's response): 1.8 min on 16 vCPUs (AMD EPYC).", "phono3py and FourPhonon, phonon Boltzmann transport with three-phonon scattering and randomly sampled four-phonon processes, after a fit of force constants to given forces (8 atoms, 1,458 three-phonon q-points): 18 min on 16 vCPUs (AMD EPYC).", "Together these used 17 vCPU-hours."]}}